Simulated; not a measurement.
{"formula": "BeAlSiO4(OH)", "space_group": "P2_1/c", "property": "the electronic and static permittivities, Born charges and optical vibrations at Γ", "method": {"name": "the dielectric response, starting from the crystal as relaxed in r²SCAN+D4", "program": "our DFT code", "run_in": "r²SCAN+D4", "as_run": ["Our DFT code calculated the response to a field by perturbation theory in r²SCAN, and the vibrations at Γ from displacements in r²SCAN+D4, for the relaxed crystal."], "by_quantity": ["birefringence: r²SCAN, of the electrons alone, at long wavelengths; in size", "electronic permittivity: r²SCAN", "refractive index: r²SCAN, of the electrons alone, at long wavelengths"], "in_general": "Perturbation theory gives the electronic permittivity and, except in most magnets, the Born charges. Where it can't take the ground state's functional, another stands in. Harmonic vibrations give the ions' part. Against measurements, r²SCAN's electronic permittivity was typically 5% off (HSE06's 2%), at worst 31% high or 66% low, and the top frequency 3%. Across 120 crystals, r²SCAN's static permittivity was typically 4% off below 20, and 21% above. Our DFT code gives the electrons' response and force constants. A repeat uses VASP. Our own scripts take slopes where runs give only forces or Berry phases, impose symmetry and sum rules, find the modes, and apply Gonze and Lee's formulas."}, "notes": ["Our DFT code calculated the response to a field by perturbation theory in r²SCAN, and the vibrations at Γ from displacements in r²SCAN+D4, for the relaxed crystal."], "values": {"electronic_permittivity": "2.74 (in r²SCAN)", "static_permittivity": 6.5, "refractive_index": "1.655 (in r²SCAN)", "birefringence": "0.02 (in r²SCAN)", "lowest_optical_vibration_at_Γ_in_cm⁻¹": 91, "highest_vibration_at_Γ_without_the_longitudinal_shift_in_cm⁻¹": 3734, "highest_vibration_at_Γ_with_the_longitudinal_shift_in_cm⁻¹": 3734}, "structure": {"cell": {"a": 4.62, "b": 14.279, "c": 4.766, "beta": 100.22}, "sites": [["Be", "4e", 0.0431, 0.199, 0.3265], ["Al", "4e", 0.4576, 0.5552, 0.2483], ["H", "4e", 0.5128, 0.2051, 0.479], ["Si", "4e", 0.0361, 0.6003, 0.6772], ["O", "4e", 0.0273, 0.7003, 0.844], ["O", "4e", 0.1512, 0.6228, 0.3783], ["O", "4e", 0.2625, 0.5319, 0.8816], ["O", "4e", 0.2902, 0.0536, 0.8987], ["O", "4e", 0.3797, 0.1686, 0.3424]], "relaxed_in": "r²SCAN+D4", "starting_structure": "a measured one from the Crystallography Open Database"}, "notes_on_the_results": {"notes": ["Electronic permittivity ε∞, with the ions held: 2.72 along b, and from 2.72 to 2.78 in the plane of a and c, with a mean of 2.74. Well below the gap and above the vibrations, the mean gives a refractive index of 1.655, and the birefringence is 0.020.", "Born charges in e, as means over directions, with their range over an element's sites: Be +1.89, Al +3.04, H +0.49, Si +3.21, O −1.83 to −1.42.", "Static permittivity, with the ions free and the cell held: 6.43 along b, and from 5.89 to 7.10 in the plane of a and c, with a mean of 6.48. Of the 3.74 that the ions add to the mean, 0.59 comes from the vibration at 398 cm⁻¹ (kinetic energy 60% O and 33% Al) and 0.30 from that at 445 cm⁻¹ (78% O and 12% Al). The polar vibrations' mean frequency, weighted by what each adds and taken over inverse squares, is 511 cm⁻¹. That leaves out those under 310 cm⁻¹, which together add only 0.05.", "Optical vibrations at Γ, without the longitudinal shift, run from 91 to 3734 cm⁻¹, and number 105. The lowest one's kinetic energy is 55% O, 22% Al and 20% Si, and the highest one's 94% H. With the field that a long polar wave brings, the highest frequency in any direction is 3734 cm⁻¹."]}, "run_times": {"this_calculation": ["Our DFT code, r²SCAN+D4 finite-difference Γ-point phonons with their ground state (36 atoms, 30 k-points): 2.8 min on 16 vCPUs (AMD EPYC).", "Our DFT code, r²SCAN DFPT permittivity and Born charges with their ground state (36 atoms, 30 k-points, further k-points of its own for the field's response): 18 s on 16 vCPUs (AMD EPYC).", "Together these used 50 vCPU-minutes."]}}